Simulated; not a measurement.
{"material": "Cmce Ga(001) on P4₂/mnm IrO₂(110)", "family": "joints between two conductors", "design": {"substrate": "IrO2", "film": "Ga", "fit": 1}, "method": "One abrupt interface between two stoichiometric slabs in vacuum, at 0 K, with the film strained to the substrate. Indices are on the axes of each space group's standard setting. Each crystal was relaxed beforehand in r²SCAN+rVV10 in VASP. The learned potential PET-MAD ranked its faces and endings, and with D3 chose the arrangement, and but for magnetic metals and some other magnets set the film's thinning and inner displacements and each slab's far face, which DFT holds as they are. r²SCAN+rVV10 in our DFT code (PAW, 480 eV, dipole correction) relaxed up to 6 Å on each side of the interface, and the same atoms of each slab alone, for up to three pairs of endings. The values are those of the pair with the highest work of separation less the cost of its two cuts, which is the potential's less what the bare slabs gain in DFT.", "check_against_measurements": {"summary": "The works were compared with published values for 30 pairs. The 6 pairs of solid elements, whose values rest on estimated surface energies, were 0.27 J/m² off (root mean square), but the 24 of a metal on a carbide, nitride or boride, mostly measured as liquid drops and then raised by 28% (the median by which the solid metals' calculated surface energies exceed their liquids' measured surface tensions), were 1.3 J/m² too high on average, and their differences hardly beat predicting none (1.15 against 1.26 J/m²). The work functions of 41 faces, nearly all of elements, were 0.31 eV off, and 0.11 eV too low on average. Works between other compounds, and the distance, are unchecked. About a fifth of the library was added after this comparison: most of its magnets, ordered alloys and semimetals, every crystal of over 24 atoms, and those with Pr, Nd or a noble gas.", "properties": {"work of separation": {"bar": "missed, with an error in a change of 1.18 J/m², against a bar of 0.45 and 1.44 for predicting no change", "least_change_taken_as_resolved": "1.45 J/m²"}, "contact potential": {"bar": "missed, with an error in a change of 0.41 eV, against a bar of 0.30 and 0.82 for predicting no change", "least_change_taken_as_resolved": "0.45 eV"}}}, "warnings": ["Nothing tests how far the two crystals would react in time, or whether this interface could be grown. Other faces, endings or oxygen contents can give very different values."], "caution": "Some of these results are doubtful; see the notes after them.", "substrate": {"formula": "IrO2", "space_group": "P4_2/mnm", "lattice_lengths_A": [4.47, 4.47, 3.159], "face": "(110)", "cells_in_the_ending": 1, "outer_planes_before_relaxing": "O, Ir₂O₂ at 1.2 Å, O at 2.4 Å", "on_the_relaxed_bare_face": "each element's outermost atom lies at a depth of 0.0 Å for O and 1.2 Å for Ir", "bare_work_function_eV": 6.04}, "film": {"formula": "Ga", "space_group": "Cmce", "lattice_lengths_A": [4.465, 7.564, 4.483], "face": "(001)", "cells_in_the_ending": 1, "outer_planes_before_relaxing": "Ga, Ga at 0.8 Å, Ga at 2.2 Å, Ga at 3.0 Å", "note": "The lattice lengths are the unstrained crystal's, and the bare levels the strained film's.", "bare_work_function_eV": 4.21}, "fit": "6 cells of Ga(001) on 5 of IrO₂(110), with [100] along [1-1-2], in 99.8 Å² and 192 atoms; the film is strained by +0.1% and −1.5% in the plane and +0.7% along its normal", "values": {"work_of_separation_J_per_m2": 2.58, "shortest_distance_across_A": 2.02, "contact_potential_eV": -1.83}, "standard_errors": {}, "definitions": {"work_of_separation_J_per_m2": "The energy to part the interface into two relaxed slabs, with the film still strained.", "shortest_distance_across_A": "The shortest distance between an atom of the substrate and one of the film.", "contact_potential_eV": "The film's work function less the substrate's, on the bare faces that join."}, "search": ["the learned potential PET-MAD, with D3's dispersion, relaxed 32 placings, and has a work of separation of 2.51 J/m² for this one", "IrO₂ ends, before relaxing and in one cell of its face, in O, Ir₂O₂ at 1.2 Å, O at 2.4 Å", "Ga ends, before relaxing and in one cell of its face, in Ga, Ga at 0.8 Å, Ga at 2.2 Å, Ga at 3.0 Å"], "other_endings": [], "bonding": "shortest distance across 2.02 Å (Ga–O, the film's atom first); contacts within 1.17 times their covalent radii and 0.7 Å of both atoms' shortest: Ga–O 10.0 per nm² at 2.02–2.10 Å, Ga–Ir 10.0 per nm² at 2.57–2.65 Å", "structure": {"cell_A": [[-6.318, 6.322, 0.0], [-9.477, -6.322, 0.0], [0.0, 0.0, 38.4]], "symbols": "O Ir Ir O O O O Ir Ir O O O O Ir Ir O O O O Ir Ir O O O O Ir Ir O O O O Ir Ir O O O O Ir Ir O O O O Ir Ir O O O O Ir Ir O O O O Ir Ir O O O O Ir Ir O O O O Ir Ir O O O O Ir Ir O O O O Ir Ir O O O O Ir Ir O O O O Ir Ir O O O O Ir Ir O O O O Ir Ir O O O O Ir Ir O O O O Ir Ir O O O Ga Ga Ga Ga Ga Ga Ga Ga Ga Ga Ga Ga Ga Ga Ga Ga Ga Ga Ga Ga Ga Ga Ga Ga Ga Ga Ga Ga Ga Ga Ga Ga Ga Ga Ga Ga Ga Ga Ga Ga Ga Ga Ga Ga Ga Ga Ga Ga Ga Ga Ga Ga Ga Ga Ga Ga Ga Ga Ga Ga Ga Ga Ga Ga Ga Ga Ga Ga Ga Ga Ga Ga", "substrate_atoms": 120, "positions_from_the_learned_potential_A": [[-12.64, 0.02, 6.8], [-6.32, -3.14, 8.04], [-11.06, 0.02, 7.95], [-11.06, 1.98, 7.92], [-4.74, -1.94, 7.91], [-12.64, 0.01, 9.2], [-6.32, -3.18, 9.96], [-12.64, -0.0, 11.15], [-11.06, 3.16, 11.15], [-4.74, -1.22, 11.14], [-11.06, 1.21, 11.15], [-6.32, -3.16, 12.37], [-12.64, 0.0, 13.12], [-6.31, -3.16, 14.32], [-11.06, -0.0, 14.34], [-11.05, 1.95, 14.33], [-4.73, -1.95, 14.33], [-12.64, -0.01, 15.53], [-6.31, -3.16, 16.27], [-12.64, 0.01, 17.63], [-11.04, 3.17, 17.47], [-4.74, -1.22, 17.62], [-11.05, 1.21, 17.46], [-6.31, -3.17, 18.77], [-9.48, 0.02, 6.8], [-9.48, 3.18, 8.04], [-7.9, 0.02, 7.95], [-7.9, 1.98, 7.92], [-7.9, 4.38, 7.91], [-9.48, 0.01, 9.2], [-9.48, 3.14, 9.96], [-9.48, -0.0, 11.15], [-7.9, 3.16, 11.15], [-7.9, 5.11, 11.14], [-7.9, 1.21, 11.15], [-9.48, 3.16, 12.37], [-9.48, 0.0, 13.12], [-9.47, 3.16, 14.33], [-7.89, -0.01, 14.34], [-7.89, 1.94, 14.33], [-7.9, 4.37, 14.33], [-9.48, -0.01, 15.53], [-9.45, 3.17, 16.29], [-9.48, 0.0, 17.63], [-7.89, 3.14, 17.53], [-7.89, 5.09, 17.64], [-7.9, 1.2, 17.6], [-9.48, 3.14, 18.88], [-6.32, 0.02, 6.8], [-6.32, 3.18, 8.04], [-4.74, 0.02, 7.95], [-4.74, 1.98, 7.92], [-4.74, 4.38, 7.91], [-6.32, 0.01, 9.2], [-6.32, 3.14, 9.96], [-6.32, -0.0, 11.15], [-4.74, 3.16, 11.15], [-14.21, -1.22, 11.14], [-4.74, 1.21, 11.15], [-6.32, 3.16, 12.37], [-6.32, 0.0, 13.12], [-6.32, 3.16, 14.33], [-4.74, -0.0, 14.35], [-4.74, 1.94, 14.34], [-4.74, 4.37, 14.33], [-6.31, -0.0, 15.57], [-6.32, 3.14, 16.3], [-6.32, -0.02, 17.68], [-4.74, 3.14, 17.5], [-14.22, -1.22, 17.51], [-4.74, 1.19, 17.66], [-6.3, 3.12, 18.9], [-3.16, 0.02, 6.8], [-12.64, -3.14, 8.04], [-1.58, 0.02, 7.95], [-11.06, -4.35, 7.92], [-11.06, -1.94, 7.91], [-3.16, 0.01, 9.2], [-3.16, 3.14, 9.96], [-3.16, -0.0, 11.15], [-11.06, -3.16, 11.15], [-11.06, -1.22, 11.14], [-1.58, 1.21, 11.15], [-3.16, 3.16, 12.37], [-3.16, 0.0, 13.12], [-3.16, 3.16, 14.33], [-1.58, 0.0, 14.35], [-11.06, -4.37, 14.33], [-11.06, -1.95, 14.32], [-3.16, 0.0, 15.57], [-3.17, 3.16, 16.28], [-3.16, -0.02, 17.71], [-11.07, -3.13, 17.48], [-11.06, -1.19, 17.59], [-1.59, 1.22, 17.54], [-12.63, -3.14, 18.84], [-9.48, -6.3, 6.8], [-9.48, -3.14, 8.04], [-14.21, 0.02, 7.95], [-7.9, -4.35, 7.92], [-7.9, -1.94, 7.91], [-9.48, -6.31, 9.2], [-9.48, -3.18, 9.96], [-6.32, 6.32, 11.15], [-7.9, -3.16, 11.15], [-7.9, -1.22, 11.14], [-7.9, -5.11, 11.15], [-9.48, -3.16, 12.37], [0.0, 0.0, 13.12], [-9.48, -3.16, 14.32], [-14.22, -0.0, 14.34], [-7.9, -4.38, 14.33], [-7.89, -1.96, 14.32], [-6.32, 6.31, 15.55], [-9.49, -3.16, 16.27], [-6.32, 6.32, 17.67], [-7.9, -3.18, 17.46], [-7.9, -1.22, 17.49], [-7.91, -5.12, 17.57], [-9.49, -3.14, 18.8], [-3.29, -1.19, 31.55], [-5.13, -2.88, 31.6], [-2.65, 0.51, 29.56], [-6.2, -3.08, 29.0], [-3.64, -0.61, 27.37], [-5.3, -2.25, 26.62], [-2.67, 0.39, 25.15], [-6.14, -3.32, 24.21], [-3.56, -0.45, 22.84], [-4.87, -2.27, 21.79], [-2.83, 1.4, 19.87], [-12.38, 1.4, 19.77], [-7.5, -2.24, 31.55], [-9.34, -3.93, 31.6], [-6.86, -0.54, 29.56], [-10.41, -4.14, 29.0], [-7.85, -1.66, 27.37], [-9.51, -3.3, 26.62], [-6.88, -0.67, 25.15], [-10.43, -4.35, 24.41], [-7.34, -1.57, 22.58], [-9.61, -2.81, 22.52], [-6.52, -1.47, 19.88], [-9.77, -4.92, 19.82], [-6.45, 1.97, 31.55], [-8.29, 0.28, 31.6], [-5.81, 3.67, 29.56], [-9.36, 0.08, 29.0], [-6.79, 2.55, 27.37], [-8.46, 0.91, 26.62], [-5.83, 3.55, 25.15], [-9.32, -0.15, 24.18], [-6.69, 2.75, 22.74], [-8.01, 0.86, 21.81], [-6.02, 4.93, 19.85], [-9.15, -1.37, 19.78], [-11.71, -3.3, 31.55], [-4.07, 1.33, 31.6], [-11.08, -1.59, 29.56], [-5.15, 1.13, 29.0], [-12.06, -2.72, 27.37], [-4.25, 1.97, 26.62], [-11.09, -1.72, 25.15], [-5.26, 1.02, 24.31], [-12.21, -2.87, 22.89], [-4.39, 1.85, 21.86], [-11.08, -1.03, 21.4], [-6.16, 1.34, 19.88], [-10.66, 0.92, 31.55], [-12.5, -0.77, 31.6], [-10.02, 2.62, 29.56], [-13.57, -0.98, 29.0], [-11.01, 1.5, 27.37], [-12.67, -0.14, 26.62], [-10.04, 2.49, 25.15], [-13.58, -1.21, 24.42], [-10.47, 1.63, 22.49], [-12.76, 0.47, 22.72], [-9.73, 1.31, 19.84], [-12.98, -1.37, 19.81], [-14.87, -0.14, 31.55], [-7.23, 4.5, 31.6], [-7.92, -4.75, 29.56], [-8.31, 4.29, 29.0], [-8.9, -5.88, 27.37], [-7.41, 5.13, 26.62], [-7.93, -4.88, 25.15], [-8.39, 4.16, 24.33], [-9.08, -6.04, 22.91], [-7.59, 5.02, 21.84], [-7.89, -4.29, 21.35], [-3.18, -1.41, 19.89]], "relaxed_positions_A": [[-12.64, 0.02, 6.8], [-6.32, -3.14, 8.04], [-11.06, 0.02, 7.95], [-11.06, 1.98, 7.92], [-4.74, -1.94, 7.91], [-12.64, 0.01, 9.2], [-6.32, -3.18, 9.96], [-12.64, -0.0, 11.15], [-11.06, 3.16, 11.15], [-4.74, -1.22, 11.14], [-11.06, 1.21, 11.15], [-6.32, -3.16, 12.37], [-12.64, 0.0, 13.12], [-6.31, -3.16, 14.31], [-11.06, 0.0, 14.33], [-11.05, 1.95, 14.32], [-4.73, -1.94, 14.33], [-12.64, -0.01, 15.52], [-6.31, -3.16, 16.25], [-12.64, 0.02, 17.61], [-11.05, 3.18, 17.45], [-4.74, -1.21, 17.59], [-11.05, 1.23, 17.43], [-6.32, -3.16, 18.73], [-9.48, 0.02, 6.8], [-9.48, 3.18, 8.04], [-7.9, 0.02, 7.95], [-7.9, 1.98, 7.92], [-7.9, 4.38, 7.91], [-9.48, 0.01, 9.2], [-9.48, 3.14, 9.96], [-9.48, -0.0, 11.15], [-7.9, 3.16, 11.15], [-7.9, 5.11, 11.14], [-7.9, 1.21, 11.15], [-9.48, 3.16, 12.37], [-9.48, 0.0, 13.12], [-9.47, 3.16, 14.32], [-7.9, -0.0, 14.34], [-7.9, 1.95, 14.33], [-7.9, 4.38, 14.33], [-9.48, -0.0, 15.52], [-9.46, 3.18, 16.27], [-9.48, 0.02, 17.61], [-7.89, 3.16, 17.5], [-7.89, 5.1, 17.58], [-7.9, 1.22, 17.56], [-9.47, 3.16, 18.83], [-6.32, 0.02, 6.8], [-6.32, 3.18, 8.04], [-4.74, 0.02, 7.95], [-4.74, 1.98, 7.92], [-4.74, 4.38, 7.91], [-6.32, 0.01, 9.2], [-6.32, 3.14, 9.96], [-6.32, -0.0, 11.15], [-4.74, 3.16, 11.15], [-14.21, -1.22, 11.14], [-4.74, 1.21, 11.15], [-6.32, 3.16, 12.37], [-6.32, 0.0, 13.12], [-6.32, 3.16, 14.33], [-4.74, 0.0, 14.35], [-4.74, 1.95, 14.33], [-4.74, 4.37, 14.32], [-6.31, 0.01, 15.57], [-6.32, 3.15, 16.28], [-6.32, -0.0, 17.67], [-4.74, 3.16, 17.47], [-14.22, -1.21, 17.46], [-4.73, 1.22, 17.62], [-6.32, 3.14, 18.85], [-3.16, 0.02, 6.8], [-12.64, -3.14, 8.04], [-1.58, 0.02, 7.95], [-11.06, -4.35, 7.92], [-11.06, -1.94, 7.91], [-3.16, 0.01, 9.2], [-3.16, 3.14, 9.96], [-3.16, -0.0, 11.15], [-11.06, -3.16, 11.15], [-11.06, -1.22, 11.14], [-1.58, 1.21, 11.15], [-3.16, 3.16, 12.37], [-3.16, 0.0, 13.12], [-3.17, 3.16, 14.32], [-1.58, 0.0, 14.34], [-11.06, -4.37, 14.32], [-11.06, -1.95, 14.31], [-3.16, 0.01, 15.57], [-3.18, 3.18, 16.26], [-3.16, -0.0, 17.69], [-11.07, -3.11, 17.45], [-11.06, -1.18, 17.54], [-1.59, 1.24, 17.49], [-12.64, -3.12, 18.79], [-9.48, -6.3, 6.8], [-9.48, -3.14, 8.04], [-14.21, 0.02, 7.95], [-7.9, -4.35, 7.92], [-7.9, -1.94, 7.91], [-9.48, -6.31, 9.2], [-9.48, -3.18, 9.96], [-6.32, 6.32, 11.15], [-7.9, -3.16, 11.15], [-7.9, -1.22, 11.14], [-7.9, -5.11, 11.15], [-9.48, -3.16, 12.37], [0.0, 0.0, 13.12], [-9.48, -3.16, 14.31], [-14.22, -0.0, 14.33], [-7.9, -4.37, 14.32], [-7.89, -1.95, 14.32], [-6.32, 6.33, 15.54], [-9.49, -3.15, 16.25], [-6.32, 6.33, 17.63], [-7.9, -3.17, 17.43], [-7.9, -1.21, 17.45], [-7.91, -5.11, 17.53], [-9.49, -3.13, 18.74], [-3.22, -1.21, 31.61], [-5.06, -2.9, 31.65], [-2.58, 0.49, 29.62], [-6.13, -3.11, 29.06], [-3.56, -0.63, 27.42], [-5.23, -2.27, 26.68], [-2.59, 0.36, 25.2], [-6.13, -3.29, 24.27], [-3.48, -0.47, 22.86], [-4.98, -2.15, 21.81], [-2.86, 1.45, 19.84], [-12.34, 1.42, 19.74], [-7.43, -2.27, 31.61], [-9.27, -3.96, 31.65], [-6.79, -0.56, 29.62], [-10.34, -4.16, 29.06], [-7.78, -1.69, 27.42], [-9.44, -3.32, 26.68], [-6.81, -0.69, 25.2], [-10.33, -4.41, 24.42], [-7.42, -1.48, 22.66], [-9.52, -2.94, 22.4], [-6.61, -1.47, 19.85], [-9.84, -4.86, 19.77], [-6.38, 1.95, 31.61], [-8.21, 0.26, 31.65], [-5.74, 3.65, 29.62], [-9.29, 0.05, 29.06], [-6.72, 2.53, 27.42], [-8.39, 0.89, 26.68], [-5.75, 3.52, 25.2], [-9.31, -0.11, 24.26], [-6.65, 2.7, 22.8], [-8.15, 0.95, 21.84], [-6.03, 4.95, 19.81], [-9.14, -1.37, 19.76], [-11.64, -3.32, 31.61], [-4.0, 1.31, 31.65], [-11.0, -1.62, 29.62], [-5.08, 1.11, 29.06], [-11.99, -2.74, 27.42], [-4.17, 1.94, 26.68], [-11.02, -1.74, 25.2], [-5.18, 1.0, 24.34], [-12.08, -2.98, 22.95], [-4.38, 1.85, 21.84], [-11.07, -1.21, 21.33], [-6.17, 1.4, 19.87], [-10.59, 0.89, 31.61], [-12.43, -0.8, 31.65], [-9.95, 2.6, 29.62], [-13.5, -1.0, 29.06], [-10.93, 1.48, 27.42], [-12.6, -0.16, 26.68], [-9.97, 2.47, 25.2], [-13.49, -1.28, 24.45], [-10.57, 1.75, 22.58], [-12.67, 0.29, 22.63], [-9.8, 1.33, 19.82], [-13.02, -1.33, 19.77], [-14.8, -0.16, 31.61], [-7.16, 4.47, 31.65], [-7.84, -4.78, 29.62], [-8.23, 4.27, 29.06], [-8.83, -5.9, 27.42], [-7.33, 5.11, 26.68], [-7.86, -4.91, 25.2], [-8.34, 4.15, 24.35], [-8.95, -6.17, 23.03], [-7.54, 5.01, 21.83], [-7.91, -4.56, 21.31], [-3.22, -1.41, 19.86]], "largest_force_eV_per_A": 0.037}, "notes_on_the_results": {"warnings": ["The joined cell has rearranged, moving an atom of Ga in Ga by 1.7 Å, and another search could end elsewhere.", "The crystals have begun to react or mix, and the values include that. These atoms have lost at least half of their shortest bonds to their own crystal, and are bonded to the other: 2 Ga of Ga (from Ga to O)."]}, "run_times": ["structure search with the learned potential PET-MAD and D3 (192 atoms): 739 s on 16 vCPUs (AMD EPYC).", "r²SCAN+rVV10 relaxation of a slab in our DFT code, 3 runs (72 to 192 atoms): 88 to 609 s each on 16 vCPUs (AMD EPYC, Intel Xeon).", "r²SCAN+rVV10 single point of a slab in our DFT code (192 atoms): 355 s on 60 vCPUs (Intel Xeon).", "r²SCAN+rVV10 single point of a slab in our DFT code, 2 runs (72 to 120 atoms): 90 to 114 s each on 16 vCPUs (AMD EPYC)."]}